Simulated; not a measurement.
{"formula": "Cu2GaAlTe4", "space_group": "I-4", "property": "spin–orbit splittings at the band edges", "method": {"name": "r²SCAN with spin–orbit coupling", "program": "dft", "known_error": "In our tests on 11 semiconductors with no atom heavier than tellurium, r²SCAN's split-off energies were typically 5% under the measured ones (in Carrier and Wei, arXiv:cond-mat/0403409), while its gaps are usually too narrow, and its spin splittings have had only one test against measurement (Sakano et al., arXiv:1205.3005)."}, "notes": ["The bands, and so the gap, were made self-consistent with spin–orbit coupling, with no atom moved.", "Coordinates of k are in the reciprocal axes of the conventional cell.", "The remaining notes are on the crystal's structure and ground state.", "r²SCAN+rVV10 puts Cu's and Ag's filled d levels too high, so such a compound's gap is typically 0.6 to 1.1 eV too narrow, and can close.", "With spin–orbit coupling a gap in r²SCAN+rVV10 is usually too narrow, so it needn't be nearer the real one than the gap without."], "structure": {"cell": {"a": 6.009, "c": 11.951}, "sites": [["Cu", "2a", 0, 0, 0], ["Cu", "2c", 0, 0.5, 0.25], ["Ga", "2b", 0, 0, 0.5], ["Al", "2d", 0, 0.5, 0.75], ["Te", "8g", 0.2395, 0.2497, 0.1253]], "relaxed_in": "r²SCAN+rVV10", "starting_structure": "a calculated one from the Open Quantum Materials Database"}, "values": {"r²SCAN_gap_without_the_coupling_eV": 0.99, "r²SCAN_gap_with_the_coupling_eV": 0.83, "valence_top_at": "Γ", "conduction_bottom_at": "near k = (0.5, 0.5, 0.01)", "valence_split_off_energy_eV": 0.52, "valence_spin_splitting_meV": 0, "valence_spin_splitting_coefficient_α_eV_Å": 0.1, "conduction_spin_splitting_meV": 2, "conduction_spin_splitting_coefficient_α_eV_Å": 0.24}, "measured": ["Measured on AlGa(CuTe2)2 (alloy, I-42d): band gap 1.42 eV (nanostructure).", "Measured on AlGa(CuTe2)2 (alloy, I-42d): band gap 1.65 eV (film, optical absorption)."], "ground_state": {"method": "r²SCAN+rVV10", "program": "dft", "energy_above_hull_meV_per_atom": 1, "magnetic_order": "none"}, "notes_on_the_results": {"notes": ["Without the coupling, the valence edge at Γ has three levels within 54 meV. With it, the second pair of levels there lies 33 meV lower than the first, and the third 541 meV lower. That fits one threefold level which the crystal field has split, with a split-off energy of 522 meV, though the levels' orbitals weren't examined.", "Without the coupling, the conduction edge isn't a threefold level that lies clear of the other bands, so it gets no split-off energy.", "Spins at the valence edge: the band's two branches lie within 1 meV of each other. Near Γ they part by 2αk, with a linear coefficient α of 0.10 eV Å across [0 0 1] and next to nothing along it. The spins turn the opposite way to k as k goes round the point, in Dresselhaus's pattern. Their component along any one axis makes up at most 50% of their squared length, with each direction of k weighted by its splitting squared.", "Spins at the conduction edge: the band's two branches lie 2.3 meV apart. The edge lies 0.005 Å⁻¹ from the zone-boundary point k = (0.5, 0.5, 0), where time reversal makes them meet, and under 1 meV lower than the band there. Near that point they part by 2αk, with a linear coefficient α of 0.24 eV Å roughly along [2 3 0], 0.21 along [0 0 1], and next to nothing at right angles to both. The spins mix Rashba's pattern with a radial one. Their component along any one axis makes up at most 58% of their squared length, with each direction of k weighted by its splitting squared. The points that are equivalent to it, or nearly, have other axes, and over them all the share is 42%."]}, "run_times": {"this_property": ["r²SCAN single point, 2 runs (8 atoms): 9 s (4×4×4 k-mesh) and 19 s (200 k-points) on 4 vCPUs (AMD EPYC).", "r²SCAN single point with band energies, 2 runs (8 atoms, 4×4×4 k-mesh): 15 s (bands at 23 k-points) and 25 s (bands at 62 k-points) on 4 vCPUs (AMD EPYC).", "r²SCAN+SOC single point with band energies (8 atoms, 4×4×4 k-mesh, with a search for the band edges): 75 s on 16 vCPUs (AMD EPYC).", "Together these used 25 vCPU-minutes."]}}